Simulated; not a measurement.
{"material": "AgMg(110) on B-ended HfB₂(0001) (aluminium diboride structure)", "family": "metal films on borides", "design": {"metal": "AgMg(110)", "substrate": "HfB2(0001):B"}, "interface": "AgMg(110) on B-ended HfB₂(0001) (aluminium diboride structure)", "metal_structure": "caesium chloride", "model": "A clean film on a clean face, at 0 K. It is strained to a common cell with at least six of its atoms to a layer, and never to a smaller one or a multiple of that, even where the two lattices match, so it usually meets the face at many different sites. The work of adhesion is the work to part them, or twice the metal's surface energy if that is less. The contact angle follows from it by the Young–Dupré equation.", "method": "r²SCAN+rVV10 with PAW at 450 eV, in the DFT code. The learned potential PET-MAD searched for the face's reconstruction and the film's placing, and DFT relaxed the lowest that it found, with the ceramic's lower half held and the film's outer layers rigid. There is no dipole correction. Each material's crystal and surface energy, and an insulator's band edges, were calculated once beforehand, and aren't among this design's timed runs.", "check_against_measurements": {"summary": "The work of adhesion was compared with published wetting, mostly read at second hand (Samsonov 1973, Passerone 2006 and 2007, and others). Nearly all is of liquid drops, whose works were divided by 0.78, the median ratio of the liquids' measured tensions to the calculated surface energies. On 18 pairs, changes were 1.21 J/m² off, against 1.36 for predicting none. All 18 were calculated to wet fully, though 13 were measured at over 90°, perhaps on oxidised faces. Each value is then twice the metal's surface energy, whatever the substrate. With one disputed pair, Cu on TiB₂, the method is no better than predicting no change. The height is unchecked. Those pairs are all on TiB₂, ZrB₂ and HfB₂, so the other borides are unchecked, as are films of Sb, Bi and compounds.", "properties": {"work of adhesion": {"bar": "missed, with an error in a change of 1.21 J/m² where at most 0.45 was allowed, and 55% of signs right where 80% were needed", "least_change_taken_as_resolved": "1.3 J/m²"}}}, "warnings": ["The film is perfectly ordered, and none of its elements is let gather at a face. Its contact angle is only formal."], "work_of_adhesion_J_per_m2": 2.18, "work_to_part_J_per_m2": 3.21, "work_to_part_before_sides_relax_J_per_m2": 3.45, "work_to_part_by_PET_MAD_J_per_m2": 2.53, "given_back_as_sides_relax_J_per_m2": {"film": 0.13, "ceramic": 0.1}, "contact_angle_degrees": 0, "metal_surface_energy_J_per_m2": 1.09, "ceramic_surface_energy_mean_of_both_faces_J_per_m2": 4.41, "first_layer_above_highest_ceramic_atom_angstrom": 2.02, "first_layer_to_nearest_ceramic_atom": {"Ag–Hf": {"least_angstrom": 3.73, "mean_angstrom": 4.02, "film_atoms": 4, "film_atoms_near_the_least": 2, "near_means_within_angstrom": 0.35}, "Ag–B": {"least_angstrom": 2.38, "mean_angstrom": 2.42, "film_atoms": 4, "film_atoms_near_the_least": 4, "near_means_within_angstrom": 0.35}, "Mg–Hf": {"least_angstrom": 3.63, "mean_angstrom": 3.68, "film_atoms": 4, "film_atoms_near_the_least": 4, "near_means_within_angstrom": 0.35}, "Mg–B": {"least_angstrom": 2.3, "mean_angstrom": 2.32, "film_atoms": 4, "film_atoms_near_the_least": 4, "near_means_within_angstrom": 0.35}}, "in_the_top_angstrom_of_a_cell_of_the_bare_face": "2 B", "area_angstrom2": 59.5, "film_principal_strains": [0.042, -0.0664], "angle_as_laid_between_film_shortest_in_plane_bond_and_face_shortest_repeat_degrees": 13.9, "k_mesh": [5, 3, 1], "crystals": ["AgMg is indexed in Pm-3m, with a = 3.288 Å, as DFT relaxed it. It started from the Crystallography Open Database's entry 1509456, which PET-MAD relaxed first."], "structure_relaxed_by_PET_MAD": {"cell_angstrom": [[0.0, 5.425, 0.0], [-10.963, -2.713, 0.0], [0.0, 0.0, 28.642]], "elements": ["Hf", "Hf", "Hf", "Hf", "Hf", "Hf", "Hf", "B", "B", "B", "B", "B", "B", "B", "B", "B", "B", "B", "B", "B", "B", "Hf", "Hf", "Hf", "Hf", "Hf", "Hf", "Hf", "B", "B", "B", "B", "B", "B", "B", "B", "B", "B", "B", "B", "B", "B", "Hf", "Hf", "Hf", "Hf", "Hf", "Hf", "Hf", "B", "B", "B", "B", "B", "B", "B", "B", "B", "B", "B", "B", "B", "B", "Mg", "Mg", "Mg", "Mg", "Ag", "Ag", "Ag", "Ag", "Mg", "Mg", "Mg", "Mg", "Ag", "Ag", "Ag", "Ag", "Mg", "Mg", "Mg", "Mg", "Ag", "Ag", "Ag", "Ag", "Mg", "Mg", "Mg", "Mg", "Ag", "Ag", "Ag", "Ag"], "positions_angstrom": [[-9.397, 0.0, 5.5], [-6.264, 0.0, 5.5], [-7.831, 2.713, 5.5], [-3.132, 0.0, 5.5], [-4.698, 2.713, 5.5], [-10.963, -2.713, 5.5], [-1.566, 2.713, 5.5], [-9.396, 1.808, 7.176], [-6.264, 1.808, 7.176], [-7.83, -0.904, 7.176], [-3.132, 1.808, 7.176], [-4.698, -0.904, 7.176], [-10.962, -0.904, 7.176], [-1.566, 4.521, 7.176], [-7.831, 0.905, 7.176], [-4.699, 0.905, 7.176], [-6.265, 3.617, 7.176], [-1.567, 0.905, 7.176], [-3.133, 3.617, 7.176], [-9.398, -1.808, 7.176], [-0.0, 3.617, 7.176], [-9.397, -0.0, 8.914], [-6.265, -0.0, 8.914], [-7.831, 2.713, 8.914], [-3.132, -0.0, 8.914], [-4.698, 2.713, 8.914], [0.0, 0.0, 8.914], [-1.566, 2.713, 8.914], [-9.396, 1.81, 10.653], [-6.258, 1.805, 10.658], [-7.829, -0.907, 10.652], [-3.131, 1.808, 10.668], [-4.694, -0.907, 10.665], [-0.002, 1.809, 10.659], [-1.567, 4.52, 10.663], [-7.828, 0.902, 10.652], [-4.694, 0.904, 10.661], [-6.259, 3.615, 10.658], [-1.567, 0.906, 10.665], [-3.13, 3.616, 10.668], [-9.395, -1.808, 10.653], [-0.002, 3.619, 10.658], [-9.398, 0.007, 12.389], [-6.259, -0.006, 12.4], [-7.824, 2.706, 12.389], [-3.129, 0.001, 12.432], [-4.696, 2.713, 12.422], [-0.0, 0.008, 12.402], [-1.563, 2.716, 12.426], [-9.383, 1.823, 14.07], [-6.26, 1.778, 14.124], [-7.838, -0.917, 14.03], [-3.113, 1.804, 14.132], [-4.718, -0.92, 14.119], [-10.942, -0.892, 14.112], [-1.558, 4.56, 14.086], [-7.832, 0.888, 14.073], [-4.698, 0.869, 14.072], [-6.277, 3.603, 14.109], [-1.54, 0.923, 14.121], [-3.149, 3.622, 14.139], [-9.378, -1.799, 14.035], [0.008, 3.646, 14.119], [-10.425, 2.86, 15.98], [-17.743, 2.515, 15.975], [-12.562, 0.54, 15.986], [-15.6, 4.785, 16.032], [-12.954, 3.433, 16.422], [-9.683, 5.622, 16.121], [-15.221, 1.903, 16.424], [-18.463, -0.254, 16.144], [-11.299, 4.626, 18.496], [-8.636, 1.358, 18.48], [-14.112, 2.704, 18.716], [-16.848, 0.722, 18.508], [-11.441, 1.895, 18.415], [-8.573, 4.075, 18.266], [-14.065, -0.012, 18.392], [-16.806, 3.451, 18.424], [-9.987, 3.033, 20.817], [-18.21, 2.354, 20.817], [-12.728, 0.998, 20.817], [-15.469, 4.389, 20.817], [-12.728, 3.711, 20.817], [-9.987, 5.745, 20.817], [-15.469, 1.676, 20.817], [-18.21, -0.358, 20.817], [-11.358, 4.728, 23.142], [-8.617, 1.337, 23.142], [-14.098, 2.694, 23.142], [-16.839, 0.659, 23.142], [-11.358, 2.015, 23.142], [-8.617, 4.05, 23.142], [-14.098, -0.019, 23.142], [-16.839, 3.372, 23.142]]}, "structure_relaxed_by_DFT": {"cell_angstrom": [[0.0, 5.425, 0.0], [-10.963, -2.713, 0.0], [0.0, 0.0, 28.642]], "elements": ["Hf", "Hf", "Hf", "Hf", "Hf", "Hf", "Hf", "B", "B", "B", "B", "B", "B", "B", "B", "B", "B", "B", "B", "B", "B", "Hf", "Hf", "Hf", "Hf", "Hf", "Hf", "Hf", "B", "B", "B", "B", "B", "B", "B", "B", "B", "B", "B", "B", "B", "B", "Hf", "Hf", "Hf", "Hf", "Hf", "Hf", "Hf", "B", "B", "B", "B", "B", "B", "B", "B", "B", "B", "B", "B", "B", "B", "Mg", "Mg", "Mg", "Mg", "Ag", "Ag", "Ag", "Ag", "Mg", "Mg", "Mg", "Mg", "Ag", "Ag", "Ag", "Ag", "Mg", "Mg", "Mg", "Mg", "Ag", "Ag", "Ag", "Ag", "Mg", "Mg", "Mg", "Mg", "Ag", "Ag", "Ag", "Ag"], "positions_angstrom": [[-9.397, 0.0, 5.5], [-6.264, 0.0, 5.5], [-7.831, 2.713, 5.5], [-3.132, 0.0, 5.5], [-4.698, 2.713, 5.5], [-10.963, -2.713, 5.5], [-1.566, 2.713, 5.5], [-9.396, 1.808, 7.176], [-6.264, 1.808, 7.176], [-7.83, -0.904, 7.176], [-3.132, 1.808, 7.176], [-4.698, -0.904, 7.176], [-10.962, -0.904, 7.176], [-1.566, 4.521, 7.176], [-7.831, 0.905, 7.176], [-4.699, 0.905, 7.176], [-6.265, 3.617, 7.176], [-1.567, 0.905, 7.176], [-3.133, 3.617, 7.176], [-9.398, -1.808, 7.176], [-0.0, 3.617, 7.176], [-9.397, 0.0, 8.914], [-6.265, 0.0, 8.914], [-7.831, 2.713, 8.914], [-3.132, 0.0, 8.914], [-4.698, 2.713, 8.914], [0.0, 0.0, 8.914], [-1.566, 2.713, 8.914], [-9.398, 1.81, 10.641], [-6.263, 1.807, 10.644], [-7.832, -0.905, 10.639], [-3.134, 1.809, 10.648], [-4.697, -0.904, 10.646], [-0.002, 1.812, 10.645], [-1.567, 4.522, 10.641], [-7.832, 0.904, 10.641], [-4.699, 0.905, 10.64], [-6.265, 3.616, 10.644], [-1.568, 0.906, 10.647], [-3.132, 3.618, 10.649], [-9.398, -1.806, 10.64], [-0.003, 3.62, 10.644], [-9.401, 0.005, 12.368], [-6.26, -0.001, 12.367], [-7.828, 2.71, 12.368], [-3.132, 0.002, 12.38], [-4.697, 2.716, 12.382], [-0.007, 0.004, 12.369], [-1.571, 2.714, 12.385], [-9.394, 1.826, 14.066], [-6.258, 1.783, 14.092], [-7.836, -0.913, 14.017], [-3.122, 1.802, 14.106], [-4.715, -0.912, 14.099], [-10.952, -0.894, 14.091], [-1.569, 4.551, 14.055], [-7.83, 0.889, 14.069], [-4.697, 0.883, 14.036], [-6.277, 3.607, 14.088], [-1.553, 0.92, 14.102], [-3.151, 3.628, 14.116], [-9.393, -1.799, 14.02], [-0.003, 3.646, 14.086], [-10.395, 2.906, 16.006], [-17.75, 2.475, 15.986], [-12.571, 0.546, 15.97], [-15.574, 4.721, 16.042], [-12.954, 3.424, 16.433], [-9.695, 5.654, 16.08], [-15.21, 1.86, 16.431], [-18.432, -0.28, 16.116], [-11.294, 4.647, 18.488], [-8.633, 1.352, 18.474], [-14.117, 2.702, 18.709], [-16.855, 0.695, 18.495], [-11.432, 1.919, 18.434], [-8.579, 4.068, 18.218], [-14.055, -0.015, 18.381], [-16.812, 3.416, 18.449], [-9.989, 3.031, 20.814], [-18.211, 2.353, 20.814], [-12.73, 0.996, 20.814], [-15.47, 4.387, 20.814], [-12.73, 3.709, 20.814], [-9.989, 5.744, 20.814], [-15.47, 1.675, 20.814], [-18.211, -0.36, 20.814], [-11.359, 4.726, 23.139], [-8.618, 1.336, 23.139], [-14.1, 2.692, 23.139], [-16.841, 0.657, 23.139], [-11.359, 2.014, 23.139], [-8.618, 4.048, 23.139], [-14.1, -0.021, 23.139], [-16.841, 3.37, 23.139]]}, "work_of_adhesion_is_capped": "The calculated work to part is larger than the metal's own work of cohesion, so the work of adhesion is the latter. The work to part is the interface's, and a margin of under about 0.1 J/m² doesn't settle which would break first.", "run_times": ["search of a film's placings with PET-MAD (95 atoms): 60 s on 16 vCPUs (AMD EPYC).", "r²SCAN+rVV10 relaxation of a slab, 5 runs (32 to 95 atoms): 36 to 261 s each on 16 vCPUs (Intel Xeon)."]}